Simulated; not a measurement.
{"formula": "Pb2ZrTiO6", "space_group": "P4mm", "property": "orbital make-up of the electronic states", "method": {"name": "r²SCAN, with Löwdin's projections of the states", "program": "our DFT code", "known_error": "In our tests on 61 crystals, our DFT code and VASP agreed within 0.05 eV on a centre and 1 point on a share nine times in ten, but another choice of orbitals often changes a share by 10 to 60% of itself, and typically moves a centre by 0.1 eV, or by 0.3 for an early metal's d and 0.7 for a metal's p."}, "notes": ["Our DFT code projects the states on free atoms' orbitals, made orthogonal by Löwdin's method, and our own script averages over energy, so counts and shares are approximate.", "A shell's centre is the mean energy of the middle 80% of its filled states, over all its element's atoms, and its marks are the means around their 10% and 90% points. Its count includes its share of the bonds, so a formally empty shell has one too.", "What a shell has below the lowest energy that is counted, as in the 2s bands of N, O and F, is left out, so its count can be short.", "Energies are from the valence-band top, and states are counted down to −12 eV, or −17 for Pb 6s. A shell may have gaps between its marks, so its centre is a mean and needn't be a level. Weight in a distant band can pull a mark far out, and the centre too.", "The shares of the highest filled and the lowest empty state are means over any states that are degenerate with them. Those within 0.3 eV can differ, since a flatter band nearby can outweigh that state.", "The rest of the states lies in shells that aren't named, such as most elements' outer s, or in no orbital, as between the atoms. Most metals' empty p shells aren't projected on, so their neighbours' counts and shares take in part of that weight.", "These states are calculated without spin–orbit coupling, which would split Pb 6p.", "The remaining notes are on the crystal's structure and ground state.", "The gap in r²SCAN is typically 20 to 30% too narrow, by our tests.", "With spin–orbit coupling a gap in r²SCAN is usually too narrow, so it needn't be nearer the real one than the gap without."], "values": {"filled_shells": {"Pb 6s": {"electrons_per_atom": 1.8, "centre_eV": -5.64, "lower_mark_eV": -7.4, "upper_mark_eV": -0.9}, "Pb 6p": {"electrons_per_atom": 0.9, "centre_eV": -3.24, "lower_mark_eV": -4.5, "upper_mark_eV": -1.3}, "Zr 4d": {"electrons_per_atom": 1.8, "centre_eV": -3.53, "lower_mark_eV": -5.8, "upper_mark_eV": -1.7}, "Ti 3d": {"electrons_per_atom": 2.0, "centre_eV": -3.29, "lower_mark_eV": -4.9, "upper_mark_eV": -1.7}, "O 2p": {"electrons_per_atom": 4.9, "centre_eV": -2.5, "lower_mark_eV": -4.5, "upper_mark_eV": -1.0}}, "shares_within_0.3_eV_of_the_valence_band_top_percent": {"O 2p": 69, "Pb 6s": 24, "Pb 6p": 5, "Ti 3d": 1, "the rest": 1}, "shares_within_0.3_eV_of_the_conduction_band_bottom_percent": {"Ti 3d": 71, "Zr 4d": 17, "Pb 6p": 7, "O 2p": 3, "the rest": 1}, "shares_of_the_highest_filled_state_percent": {"O 2p": 71, "Pb 6s": 24, "Pb 6p": 4, "Ti 3d": 1, "the rest": 1}, "shares_of_the_lowest_empty_state_percent": {"Ti 3d": 72, "Zr 4d": 25, "Pb 6p": 2}}, "structure": {"cell": {"a": 5.646, "c": 4.325}, "sites": [["Pb", "2c", 0.5, 0, 0], ["Zr", "1a", 0, 0, 0.4384], ["Ti", "1b", 0.5, 0.5, 0.4485], ["O", "1a", 0, 0, 0.8946], ["O", "1b", 0.5, 0.5, 0.8513], ["O", "4d", 0.2583, 0.2583, 0.3535]], "relaxed_in": "r²SCAN", "starting_structure": "a calculated one from the Materials Project"}, "ground_state": {"method": "r²SCAN", "program": "our DFT code", "energy_above_hull_meV_per_atom": 21, "magnetic_order": "none"}, "run_times": {"this_property": ["Our DFT code, r²SCAN single point with density of states (10 atoms, 150 k-points, 1,300-point k-mesh for the density of states): 16 s on 16 vCPUs (AMD EPYC)."]}}